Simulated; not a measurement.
{"formula": "MoO3", "space_group": "Pna2_1", "property": "point defect", "of": {"defect": "interstitial H"}, "method": {"name": "r²SCAN supercell at one k-point, searched from several starting structures in PBEsol, corrected for its size, and set against HSE06's band edges", "program": "VASP 6.6.1, with our DFT code for the band edges and the permittivity, and pydefect 0.10.1 for the correction", "known_error": "Hydrogen's levels were 0.07 eV from measured ones on average in eight semiconductors, though in wide gaps it came out deep where a shallow state is also seen; formation energies were 0.5 eV off for Schottky and Frenkel pairs, nearly all in halides, and a like calculation of neutral oxygen vacancies was 0.8 eV off."}, "notes": ["Charges from +1 to −1 were calculated, in a supercell of 64 atoms whose images lie 10.6 Å apart. There, at one mean-value k-point, away from Γ, VASP relaxed twelve defect structures with PBEsol, and then, with r²SCAN, the best at each charge that the defect held. A relaxation stops, often at its first step in the second functional, once it is predicted to gain under 4 meV more in the first or 8 meV in the second, and that gain is counted. One that runs out of steps may have up to 50 meV left. The size correction (after Kumagai and Oba) uses a static permittivity of 10 to 125 by axis.", "Only its likeliest places were calculated, so a lower one may have been missed. Only the nearest neighbours are listed, so longer bonds may be left out. In such a compound of Mo, HSE06's gap may be too wide as well as too narrow, and the levels' depths err with it. The edges' error also passes into the formation energies of charged states, and of those with a shallow or localised carrier.", "The remaining notes are on the crystal's structure and ground state.", "The gap in r²SCAN is typically 20 to 30% too narrow, by our tests."], "caution": "Some of these results are doubtful; see the notes after them.", "values": {"host_band_gap_eV": 3.08, "stable_charges": [1, 0], "further_charges_may_be_stable": true, "transition_levels": [{"charges": "+1/0", "above_valence_band_eV": null, "below_conduction_band_eV": null}], "formation_energy_with_fermi_level_at_valence_band_top_eV": {"+1": -2.17, "0": null}, "formation_energy_with_fermi_level_in_mid_gap_eV": -0.63, "growth_for_these_energies": {"favours_the_defect": "most", "chemical_potentials_from_elements_at_0_K_eV": {"H": -0.96}, "in_equilibrium_with": ["solid Mo₉O₂₆ from the Materials Project", "solid MoO₃·2H₂O from the Materials Project"]}}, "structure": {"cell": {"a": 5.587, "b": 5.423, "c": 7.164}, "sites": [["Mo", "4a", 0.0834, 0.006, 0], ["O", "4a", 0.0083, 0.9309, 0.2479], ["O", "4a", 0.1987, 0.2867, 0.4594], ["O", "4a", 0.2512, 0.7711, 0.5362]], "relaxed_in": "r²SCAN", "starting_structure": "a calculated one from the Alexandria database"}, "ground_state": {"method": "r²SCAN", "program": "our DFT code", "energy_above_hull_meV_per_atom": 0, "magnetic_order": "none"}, "notes_on_the_results": {"notes": ["Aligned by the mean electrostatic potential, HSE06's valence-band top lies 0.65 eV below r²SCAN's, and its conduction-band bottom 0.24 eV above r²SCAN's, whose gap is 2.19 eV with the supercell's settings. Unless it is said below, a deep level stays put while those edges move, so its depth changes by that edge's shift.", "The level (+1/0) isn't settled: at a charge of 0, the search for a trapped electron found only one that has at most a quarter of its orbital on any one atom, and whose depth this method can't give. It isn't known whether the defect can turn negative.", "At a charge of +1, it has 1 O at 0.97 Å.", "From H₂ gas at 1000 K and 1 bar, whatever else that would form, H⁺ costs −2.41 eV with the Fermi level at the valence-band top.", "These further numbers aren't settled. At a charge of 0 the search for a trapped electron found one that is bound by 0.22 eV, but only 19% of it lies on its leading atom. The distortion that traps the electron costs 0.51 eV, so that its light would peak at 2.34 eV.", "These numbers aren't settled, and are only for information. With the Fermi level at the valence-band top, the formation energy came out at 0.90 eV or less at a charge of 0. A bound isn't a run's energy, but that of the next charge with a weakly bound carrier added.", "With the Fermi level at the valence-band top, the formation energy is 5.83 eV at a charge of −1. By these runs that charge is never stable, and in a larger cell the defect may not keep it.", "H₂ and O₂ are taken as no richer than at 1000 K and 1 bar, and all else is at 0 K. Steam and hydrogen's other gaseous compounds are counted only as solids at 0 K, so in a crystal that hydrogen reduces easily the true formation energy is higher. With the Fermi level less than 2.17 eV above the valence-band top its energy is below zero, so it would form until it had pushed the Fermi level back."]}, "run_times": {"this_property": ["Our DFT code, r²SCAN single point (16 atoms, 48 k-points): 8 s on 4 vCPUs (AMD EPYC).", "Our DFT code, HSE06 single point with band energies (16 atoms, 54 k-points, bands at 3 k-points): 83 s on 16 vCPUs (AMD EPYC).", "Our DFT code, r²SCAN single point with band energies (16 atoms, 96 k-points, bands at 4 k-points): 16 s on 4 vCPUs (AMD EPYC).", "Our DFT code, r²SCAN DFPT Γ-point phonons, permittivity and Born charges with their ground state (16 atoms, 72 k-points, further k-points of its own for the field's response): 51 s on 16 vCPUs (AMD EPYC).", "Our DFT code, r²SCAN DFPT Γ-point phonons with their ground state (16 atoms, 280 k-points): 91 s on 16 vCPUs (AMD EPYC).", "pydefect, finite-size charge corrections, 17 runs: 2 to 4 s each on 4 vCPUs (AMD EPYC), summing to 45 s.", "Its runs, timed or not, include those on the perfect crystal, and any on an element, but not those behind its hull of competing phases."]}}